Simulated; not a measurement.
{"formula": "AlCr3VS8", "space_group": "R3m", "property": "effective masses", "method": {"name": "r²SCAN without spin–orbit coupling or phonons, as the bare bands' conductivity masses, averaged over each edge's carriers at 300 K", "program": "The DFT code and BoltzTraP2 26.3.1", "known_error": "We have no test on magnets or on bands as narrow as its holes', whose masses depend strongly on the functional, and whose real carriers often hop as small polarons."}, "notes": ["A carrier's mass is the harmonic mean over directions.", "The distance to the next band is the least at one k-point, among the states within 0.1 eV of the edge.", "The masses are averaged over magnetic domains.", "The moments are held in their order, which a real crystal may have lost at 300 K. Another order, even of nearly the same energy, can halve or double a heavy mass.", "The remaining notes are on the crystal's structure and ground state.", "r²SCAN can choose the wrong magnetic order, or give one to a crystal that really has none."], "caution": "Some of these results are doubtful; see the notes after them.", "values": {"electron_mass_mₑ": 2.8, "electron_masses_by_direction_mₑ": {"in the ab plane": 6.2, "along c": 1.4}, "electron_density_of_states_mass_mₑ": 3.5, "effective_density_of_conduction_states_at_300_K_per_cm3": 1.6e+20, "distance_to_the_next_conduction_band_of_its_spin_eV": 0.16, "hole_mass_mₑ": 13, "hole_masses_by_direction_mₑ": {"in the ab plane": 14, "along c": 11}, "hole_density_of_states_mass_mₑ": 9.0, "effective_density_of_valence_states_at_300_K_per_cm3": 6.7e+20, "distance_to_the_next_valence_band_of_its_spin_eV": 0.24}, "structure": {"cell": {"a": 6.978, "c": 16.875}, "sites": [["Al", "3a", 0, 0, 0], ["Cr", "9b", 0.1568, 0.8432, 0.4587], ["V", "3a", 0, 0, 0.6041], ["S", "3a", 0, 0, 0.3776], ["S", "3a", 0, 0, 0.8659], ["S", "9b", 0.1547, 0.8453, 0.7087], ["S", "9b", 0.1701, 0.8299, 0.2054]], "relaxed_in": "r²SCAN", "starting_structure": "a calculated one, made by putting other elements into a structure from the Materials Project or the Crystallography Open Database and relaxing it with the learned potential PET-OMat"}, "ground_state": {"method": "r²SCAN", "program": "dft", "energy_above_hull_meV_per_atom": 6, "magnetic_order": "antiferromagnetic"}, "notes_on_the_results": {"notes": ["The gap of these bands, 0.51 eV, is well under HSE06's, 1.47, but HSE06 can overstate the gaps of such compounds, so either may be the nearer.", "The real crystal may be a metal, without these band edges.", "The magnetic cell is twice as large as the crystal's primitive cell. That folds the bands, so the next band can be the same one, brought from another wavevector.", "The remaining notes are on the crystal's structure and ground state.", "In its magnetic order, a distortion strains the crystal by up to 0.5% and shifts atoms by up to 0.03 Å, which is averaged out in the structure that is given.", "Without a U, the gap in r²SCAN of a compound with moments on an open d shell can be several times too narrow."]}, "run_times": {"this_property": ["r²SCAN single point with band energies, 6 runs (26 atoms, 108 k-points, spin-polarised): from 41 s (bands at 1 k-point) to 4.5 min (bands at 320 k-points) on 16 vCPUs (AMD EPYC), summing to 15 min.", "BoltzTraP2, band interpolation and Boltzmann transport (26 atoms, 12 bands, 373 irreducible k-points): 5 s on 4 vCPUs (AMD EPYC).", "Together these used 4.1 vCPU-hours."]}}